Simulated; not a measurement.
{"formula": "YAl3C3", "space_group": "P6_3/mmc", "property": "Seebeck coefficient against doping and temperature", "of": {"carriers": "electrons"}, "method": {"name": "Boltzmann equation at a constant relaxation time, on r²SCAN's bands with spin–orbit coupling", "program": "The DFT code and BoltzTraP2 26.3.1", "known_error": "In our tests on 18 doped crystals with gaps under 1 eV in r²SCAN, it missed 76 measured coefficients by 24 μV/K in the median, and nine in ten by under 100. Our checks add no k-points between the lines that a note describes, so a value can occasionally be off by several times what they show, above all where many bands cross near an edge, as in a supercell."}, "notes": ["Each mass is that of one parabolic band with as many electrons and the same conductivity or Seebeck coefficient. Those are of the electrons alone, and count the undoped crystal's own among them.", "The values without an axis are for grains of all orientations side by side.", "While one sign of carrier conducts, the coefficient depends on how the relaxation time changes with energy, and not on its length. The second set of values has scattering in proportion to the density of states, which in doped crystals missed measurements by more, nearly always falling short, and sometimes had the wrong sign.", "The highest power factor is sought among the dopings of 10¹⁷ to 10²¹ per cm³ that give the coefficient the carriers' own sign, and leave the Fermi level within 0.5 eV of the gap.", "Doping only moves the Fermi level in the static crystal's bands, which is crude at 10²¹ per cm³. Phonon drag and polarons are left out, and whether the crystal can be so doped or so heated isn't calculated.", "The remaining notes are on the crystal's structure and ground state.", "In an intermetallic compound, boride, carbide or silicide of a transition metal, the gap in r²SCAN can be too wide as well as too narrow."], "caution": "Some of these results are doubtful; see the notes after them.", "structure": {"cell": {"a": 3.421, "c": 17.275}, "sites": [["Y", "2a", 0, 0, 0], ["Al", "2c", "1/3", "2/3", 0.25], ["Al", "4f", "1/3", "2/3", 0.6342], ["C", "2d", "1/3", "2/3", 0.75], ["C", "4f", "1/3", "2/3", 0.0935]], "relaxed_in": "r²SCAN", "starting_structure": "a calculated one from the Materials Project"}, "values": {"net_doping_per_cm3": [1e+18, 1e+19, 1e+20, 1e+21], "seebeck_coefficient_microvolt_per_K": {"300 K": [-435, -278, -111, -32], "600 K": [-107, -262, -185, -61], "900 K": [-91, -142, -219, -87]}, "seebeck_coefficient_with_scattering_by_density_of_states_microvolt_per_K": {"300 K": [-357, -230, -74, -12], "600 K": [15, -156, -132, -31], "900 K": [-8, -47, -150, -51]}, "seebeck_coefficient_by_axis_microvolt_per_K": {"a": {"300 K": [-460, -279, -112, -36], "600 K": [-283, -325, -188, -66], "900 K": [-220, -249, -233, -92]}, "c": {"300 K": [-334, -273, -107, -7], "600 K": [162, -63, -168, -22], "900 K": [133, 92, -148, -39]}}, "conductivity_over_relaxation_time_1e18_per_ohm_m_s": {"300 K": [0.092, 0.86, 8.2, 66], "600 K": [0.72, 1.1, 7.9, 65], "900 K": [2.6, 2.8, 7.9, 64]}, "conductivity_over_relaxation_time_by_axis_1e18_per_ohm_m_s": {"a": {"300 K": [0.11, 1.1, 10, 88], "600 K": [0.66, 1.3, 9.8, 87], "900 K": [2.4, 2.8, 9.9, 85]}, "c": {"300 K": [0.055, 0.47, 4.3, 23], "600 K": [0.86, 0.78, 4.0, 22], "900 K": [2.8, 2.6, 3.9, 20]}}, "undoped_seebeck_coefficient_microvolt_per_K": {"300 K": -68, "600 K": -76, "900 K": -84}, "undoped_seebeck_coefficient_with_scattering_by_density_of_states_microvolt_per_K": {"300 K": 121, "600 K": 39, "900 K": -4}, "undoped_seebeck_coefficient_by_axis_microvolt_per_K": {"a": {"300 K": -376, "600 K": -266, "900 K": -216}, "c": {"300 K": 301, "600 K": 183, "900 K": 137}}, "undoped_conductivity_over_relaxation_time_1e18_per_ohm_m_s": {"300 K": 0.032, "600 K": 0.71, "900 K": 2.6}, "undoped_conductivity_over_relaxation_time_by_axis_1e18_per_ohm_m_s": {"a": {"300 K": 0.026, "600 K": 0.61, "900 K": 2.4}, "c": {"300 K": 0.043, "600 K": 0.9, "900 K": 2.9}}, "undoped_carriers_of_each_sign_per_cm3": {"300 K": 1.9e+17, "600 K": 4.9e+18, "900 K": 2e+19}, "fermi_level_above_the_conduction_band_bottom_eV": {"300 K": [-0.08, -0.01, 0.08, 0.35], "600 K": [-0.12, -0.08, 0.05, 0.34], "900 K": [-0.13, -0.11, 0.01, 0.33]}, "conductivity_mass_in_electron_masses": {"300 K": [0.33, 0.33, 0.34, 0.42], "600 K": [0.35, 0.35, 0.36, 0.43], "900 K": [0.37, 0.37, 0.38, 0.44]}, "seebeck_mass_in_electron_masses": {"300 K": [0.85, 0.86, 0.88, 1.1], "600 K": [0.89, 0.89, 0.91, 1.0], "900 K": [0.93, 0.93, 0.95, 1.0]}, "highest_power_factor_over_relaxation_time_1e10_W_per_m_K2_s": {"300 K": 10, "600 K": 30, "900 K": 53}, "doping_at_that_power_factor_per_cm3": {"300 K": 7e+19, "600 K": 3e+20, "900 K": 4e+20}, "seebeck_coefficient_at_that_power_factor_microvolt_per_K": {"300 K": -130, "600 K": -125, "900 K": -131}, "gap_of_these_bands_eV": 0.22}, "ground_state": {"method": "r²SCAN", "program": "dft", "energy_above_hull_meV_per_atom": 0, "magnetic_order": "none"}, "notes_on_the_results": {"notes": ["The undoped crystal's own electrons and holes change the coefficient by 10 μV/K or more up to 10¹⁸ per cm³ at 300 K, up to 10¹⁹ at 600 K and up to 10²⁰ at 900 K, and the second set's often at heavier doping and lower temperature too. Those values hang on the gap, and on giving electrons and holes the same relaxation time. r²SCAN usually makes a gap too narrow. HSE06 gives these bands a gap of 0.60 eV.", "The bands have a gap of 0.22 eV, against a gap of 0.22 eV without spin–orbit coupling.", "The sums count the calculated bands' states within 1.2 eV of the band edges, with BoltzTraP2's limit on the Fermi function's argument (fd._FD_XMAX) set to 60. For the second set, our script finds the mean squared velocity at each energy in bins of 0.005 meV, on up to eight randomly shifted k-meshes.", "BoltzTraP2 interpolated the bands from 217 k-points that symmetry leaves distinct, and misses further points near the edges by about 1 meV. The crystal's lattice planes lie up to 17.3 Å apart, so each k-point near a band edge was put on a line of 12 across the zone, at right angles to those planes. As a check, the sums were repeated with lines of half as many, and with a Fourier series that is smoother from one line to the next, and on a coarser mesh of the interpolated bands, each time with other random shifts. That changes the given tables of Seebeck coefficients and conductivities by 5% or less, with a coefficient's size taken as at least 86 μV/K and at most 500.", "The undoped values hang on the gap, and the coefficient above all on the assumption that electrons and holes have the same relaxation time. At 300 and 600 K the two sets disagree even in its sign, so the bands alone don't settle it."]}, "run_times": {"this_property": ["r²SCAN+SOC single point with band energies, 3 runs (14 atoms, 162 k-points): from 8 s (bands at 32 k-points) to 15 s (bands at 78 k-points) on 16 vCPUs (AMD EPYC), summing to 35 s.", "r²SCAN+SOC single point with band energies (14 atoms, 162 k-points, bands at 119 k-points): 1.9 min on 4 vCPUs (Intel Xeon).", "BoltzTraP2, band interpolation and Boltzmann transport, 4 runs (14 atoms, 9 bands): from 11 s (169 irreducible k-points) to 24 s (217 irreducible k-points) on 4 vCPUs (AMD EPYC), summing to 60 s.", "Together these used 21 vCPU-minutes."]}}